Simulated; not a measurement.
{"formula": "Na2CoF4", "space_group": "Pbam", "property": "altermagnetism and spin splitting", "method": {"name": "r²SCAN+U (U = 2.3 eV on Co)", "program": "dft", "known_error": "Its classing of a given order agreed with a second analysis for all 137 antiferromagnets in our tests, and r²SCAN overstated the largest splitting by 40% in the one metal that we set against photoemission (Yang et al., arXiv:2405.12575)."}, "notes": ["These values belong to the calculated collinear order, which may well not be the real one, and another order would have others.", "The remaining notes are on the crystal's structure and ground state.", "In our tests on five chlorides and bromides, the gap in r²SCAN with a U was up to 1.5 eV too narrow. We have tested no fluoride, whose gap may be several eV too narrow.", "r²SCAN+U can choose the wrong magnetic order, or give one to a crystal that really has none."], "caution": "Some of these results are doubtful; see the notes after them.", "structure": {"cell": {"a": 5.561, "b": 9.491, "c": 3.185}, "sites": [["Na", "4g", 0.0696, 0.319, 0], ["Co", "2b", 0, 0, 0.5], ["F", "4g", 0.2304, 0.0436, 0], ["F", "4h", 0.1369, 0.8051, 0.5]], "relaxed_in": "r²SCAN+U (U = 2.3 eV on Co)", "starting_structure": "a guess, made by putting other elements into another crystal's structure, and relaxing or resizing it with learned potentials"}, "values": {"is_altermagnet": true, "largest_spin_moment_within_a_sphere_μB": 2.62, "wave_type": "d", "mean_splitting_in_the_top_1_eV_of_filled_states_eV": 0.001, "mean_splitting_in_the_bottom_1_eV_of_empty_states_eV": 0.002, "largest_splitting_in_those_filled_states_eV": 0.014, "is_clearly_below_other_sorts_of_order": false, "best_other_order_less_best_altermagnet_meV_per_magnetic_atom": 0.1}, "ground_state": {"method": "r²SCAN+U", "program": "dft", "energy_above_hull_meV_per_atom": 0, "magnetic_order": "antiferromagnetic", "kind_of_order_is_decided_in_this_method": false}, "notes_on_the_results": {"notes": ["In the calculated order, spins are parallel out to 3.19 Å, and opposed in all of the Co–Co pairs at 5.50 Å and in none at 5.56 Å. The real crystal's pattern can be another.", "It is an altermagnet, of d-wave type. No translation or inversion takes one spin's atoms to the other's, but a twofold screw rotation does. So the two spins' bands are split, with a sign that changes across two surfaces through Γ. Of the orders that were searched, the best that isn't an altermagnet lies within 0.5 meV per Co of it, which is too close to rank. That compares the best order of each sort on the structure and k-points of the search's rougher runs, and so leaves out what each gains by relaxing. The two oppose about the same shares of the near pairs of spins, so a list of orders by those shares may show them as one. An order that alternates from cell to cell is no altermagnet. For each of the 7 distinct ways to double the cell, the one that is most like this order was also run, with no atom moved from this order's own relaxed structure. The lowest of those, which alternates across the (100) planes, lies within 0.5 meV per Co of it, which is too close to rank. The energy that is given for the best other order counts the lowest of the doubled cells too.", "The splittings leave out spin–orbit coupling, and are between each band and the same band of the other spin at its k-point. A mean splitting is over a mesh of 1,009 k-points that is skewed to keep off the planes where symmetry allows no splitting. The largest splitting found in the top 1 eV of the filled states is 0.014 eV, between −0.94 and −0.92 eV from the valence top, at a point near k = (0.23, 0.26, 0). Bands are paired in order of energy, which understates a splitting where they cross. Here k is in the reciprocal axes of the conventional cell.", "The remaining notes are on the crystal's structure and ground state.", "The magnetic order is undecided, since the lowest states are too close to rank with confidence."]}, "run_times": {"this_property": ["r²SCAN+U single point with band energies (14 atoms, 216 k-points, bands at 504 k-points, spin-polarised): 37 s on 16 vCPUs (Intel Xeon).", "r²SCAN+U single point, 8 runs (spin-polarised): from 25 s (14 atoms, 192 k-points) to 52 s (28 atoms, 96 k-points) on 16 vCPUs (Intel Xeon), summing to 4.9 min.", "Together these used 88 vCPU-minutes."]}}